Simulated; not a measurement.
{"formula": "Ba2ScSbO6", "space_group": "Fm-3m", "property": "point defect", "of": {"defect": "Mg on Sc's site"}, "method": {"name": "r²SCAN supercell at one k-point, searched from several starting structures in PBEsol, relaxed in VASP, given its energies by single points in our DFT code, corrected for its size, and set against HSE06's band edges", "program": "VASP 6.6.1 for the supercells' structures, with our DFT code for their energies, our DFT code for the band edges and the permittivity, and pydefect 0.10.1 for the correction", "known_error": "Twenty-four acceptors' levels were 0.26 eV from measured ones on average, and mostly too deep, and localised holes were up to 0.8 eV too deep; formation energies were 0.5 eV off for Schottky and Frenkel pairs, nearly all in halides, and a like calculation of neutral oxygen vacancies was 0.8 eV off. All those tests but the oxygen vacancies' had VASP's energies for the supercells, and not our DFT code's. The cells weren't relaxed again in our DFT code, which would usually change the energies only slightly. A capture's relaxation and emission peak are more sensitive to that."}, "notes": ["Charges from +1 to −1 were calculated, in a supercell of 60 atoms whose images lie 10.1 Å apart. There, at one mean-value k-point, away from Γ, VASP relaxed ten defect structures with PBEsol, and then, with r²SCAN, the best at each charge that the defect held. A relaxation stops, often at its first step in the second functional, once it is predicted to gain under 4 meV more in the first or 8 meV in the second, and that gain is counted. One that runs out of steps may have up to 50 meV left. The size correction (after Kumagai and Oba) uses a static permittivity of 20.", "The remaining notes are on the crystal's structure and ground state.", "The gap in r²SCAN is typically 20 to 30% too narrow, by our tests."], "caution": "Some of these results are doubtful; see the notes after them.", "structure": {"cell": {"a": 8.221}, "sites": [["Ba", "8c", 0.25, 0.25, 0.25], ["Sc", "4a", 0, 0, 0], ["Sb", "4b", 0.5, 0.5, 0.5], ["O", "24e", 0.257, 0, 0]], "relaxed_in": "r²SCAN", "starting_structure": "a calculated one from the Materials Cloud three-dimensional crystals database, as copied in the data set Massive Atomic Diversity"}, "values": {"host_band_gap_eV": 5.34, "stable_charges": [0, -1], "further_charges_may_be_stable": true, "transition_levels": [{"charges": "0/-1", "above_valence_band_eV": 0.68, "below_conduction_band_eV": 4.67, "kind": "hole localised at the defect"}], "formation_energy_with_fermi_level_at_valence_band_top_eV": {"+1": null, "0": 0.8, "-1": 1.48}, "formation_energy_with_fermi_level_in_mid_gap_eV": -1.2, "growth_for_these_energies": {"favours_the_defect": "most", "chemical_potentials_from_elements_at_0_K_eV": {"Mg": -4.85, "Sc": -9.12}, "in_equilibrium_with": ["O₂ gas at 1000 K and 1 bar", "solid MgO from the Materials Project", "solid Ba₄MgSbO₈ (structure by analogy)", "solid Ba₃MgSb₂O₉ from the Materials Project"]}, "unpaired_electrons": {"0": 1, "-1": 0}, "capture_of_a_carrier": {"charge_before": 0, "captures": "electron", "zero_phonon_line_eV": 4.67, "relaxation_energy_eV": 0.91, "mean_phonon_energy_meV": 54, "huang_rhys_factor": 16.8, "classical_barrier_to_nonradiative_capture_eV": 3.9, "emission_peak_if_radiative_eV": 3.76, "emission_width_at_300_K_eV": 0.59}}, "ground_state": {"method": "r²SCAN", "program": "our DFT code", "energy_above_hull_meV_per_atom": 0, "magnetic_order": "none"}, "notes_on_the_results": {"notes": ["Aligned by the mean electrostatic potential, HSE06's valence-band top lies 0.79 eV below r²SCAN's, and its conduction-band bottom 0.46 eV above r²SCAN's, whose gap is 4.09 eV with the supercell's settings. These values leave out spin–orbit coupling, which hardly changes the ground state's gap. Unless it is said below, a deep level stays put while those edges move, so its depth changes by that edge's shift.", "The formation energies and levels are from single points in our DFT code with r²SCAN, at the same k-point, on the structures that VASP relaxed: the perfect cell's and the defect's at charges of +1, 0 and −1, and also as the trapped hole distorts it. The elements' energies are our DFT code's too, as the chemical potentials are. The structures, the spins, the orbitals that decide which states count and the relaxation that follows a capture are VASP's. So are r²SCAN's own gap and band edges above, and the energy by which the perfect crystal traps a carrier, which therefore compares only roughly with the energies here.", "At the level (0/−1) the hole is localised on a single O (one with 4 Ba, 1 Mg and 1 Sb neighbours). Its energy is taken from the orbital that it empties, in the distorted cell with that orbital filled, since r²SCAN would spread it out, and moves with the valence-band top from r²SCAN to HSE06. It isn't known whether the defect can turn positive, since no starting structure put a second hole into the first one's distortion.", "At a charge of −1, it has 6 O at 2.13 Å, where Sc had 6 O at 2.11 Å. At a charge of 0 the defect has the localised hole. 65% of its orbital is on one O, with 15% in all on two more O nearby. The first O's bond to Sb, of 1.98 Å, lengthens by 0.09 Å, its bond to Mg, of 2.13 Å, lengthens by 0.05 Å, and its 4 bonds to Ba, of 2.87 Å, lengthen by between 0.05 and 0.08 Å.", "At a charge of +1 it or the atoms near it can rearrange, but the best such structure that was found didn't come out stable: it has 6 O at 1.96 to 2.19 Å, where Sc had 6 O at 2.11 Å, and lies 0.3 Å off the site, and one O atom has moved 1.4 Å off its site, and two O have formed a bond of 1.53 Å.", "At a charge of 0 the defect can capture an electron from the conduction-band bottom, which frees 4.67 eV. The atoms then move, by 2.1 amu^½ Å in mass-weighted distance, and give 0.91 eV to phonons, so the emission peaks at 3.76 eV. Of that relaxation, 0.37 eV is the correction for the cell's size, mostly for the ions' polarisation beyond it. The motion and its forces are only those within the cell. By the forces that set off that motion, the phonons' mean energy is 54 meV, and so the Huang–Rhys factor is 17. That makes the band 0.52 eV wide at half its height in the cold, and 0.59 eV at 300 K. The two states' parabolas cross 3.9 eV up, which is the classical barrier to capture without light. Any error in HSE06's gap passes into these energies. Stiff modes rule the phonons' mean energy, so the Huang–Rhys factor is a lower bound. The electron is taken from its band's edge, though by this method it first traps itself in this crystal, by 0.63 eV, which would lower the zero-phonon line by as much. In our tests in GaN, this method's emission peaks were 0.15 to 0.9 eV too low.", "By this method a hole also traps itself in the perfect crystal, by 0.27 eV, so no more than the rest of its depth binds it to the defect.", "O₂ is taken as no richer than at 1000 K and 1 bar, and all else is at 0 K. With the Fermi level less than 3.87 eV below the conduction-band bottom its energy is below zero, so it would form until it had pushed the Fermi level back.", "Only the nearest neighbours are listed, so longer bonds may be left out. HSE06 often makes so wide a gap too narrow, by a few tenths of an eV or, in the widest, by over 2 eV, so levels may lie further from one edge or both than is given, and one just inside the true gap may be missed. The edges' error also passes into the formation energies of charged states, and of those with a shallow or localised carrier.", "With two or more holes, this defect may have a lower structure than the search found, since two O atoms can then bond, and not every pair was tried. So the values that this is likeliest to change aren't given, and the others are for the structures that were found."]}, "run_times": {"this_property": ["Our DFT code, HSE06 single point (10 atoms, 4×4×4 k-mesh): 12 s on 16 vCPUs (Intel Xeon).", "Our DFT code, r²SCAN single point with band energies (10 atoms, 5×5×5 k-mesh, bands at 4 k-points): 8 s on 4 vCPUs (Intel Xeon).", "Our DFT code, r²SCAN DFPT Γ-point phonons, permittivity and Born charges with their ground state (10 atoms, 4×4×4 k-mesh, further k-points of its own for the field's response): 37 s on 4 vCPUs (AMD EPYC).", "pydefect, finite-size charge corrections, 14 runs: 2 to 3 s each on 4 vCPUs, summing to 29 s.", "Our DFT code, r²SCAN single point, 5 runs (60 atoms, 1 k-point): from 10 s (charged cell) to 20 s (spin-polarised) on 4 vCPUs (Intel Xeon), summing to 60 s.", "Our DFT code, r²SCAN single point with band energies (10 atoms, 5×5×5 k-mesh, bands at 16 k-points): 16 s on 4 vCPUs (Intel Xeon).", "Its runs, timed or not, include those on the perfect crystal, and any on an element, but not those behind its hull of competing phases."]}}